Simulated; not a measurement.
{"formula": "Pb4O(BO3)(PO4)", "space_group": "P2_1/c", "property": "point defect", "of": {"defect": "S on O's site", "site": ["O", "4e", 0.2098, 0.7202, 0.1639]}, "method": {"name": "HSE06 supercell at one k-point, with the atoms held where r²SCAN left them after a search in PBEsol, and corrected for its size", "program": "VASP 6.6.1, with our DFT code for the band gap and the permittivities, and pydefect 0.10.1 for the correction"}, "notes": ["In such a compound of Pb, HSE06's gap may be too wide as well as too narrow, and the levels' depths err with it.", "The remaining notes are on the crystal's structure and ground state.", "The gap in r²SCAN is typically 20 to 30% too narrow, by our tests.", "With spin–orbit coupling a gap in r²SCAN is usually too narrow, so it needn't be nearer the real one than the gap without."], "caution": "Some of these results are doubtful; see the notes after them.", "values": {"host_band_gap_eV": 3.91, "stable_charges": null, "transition_levels": [{"charges": "+4/+2", "above_valence_band_eV": 0.74, "below_conduction_band_eV": 3.17}, {"charges": "+2/0", "above_valence_band_eV": 0.93, "below_conduction_band_eV": 2.98}, {"charges": "0/-2", "above_valence_band_eV": null, "below_conduction_band_eV": null}]}, "structure": {"cell": {"a": 10.202, "b": 7.029, "c": 13.004, "beta": 112.93}, "sites": [["Pb", "4e", 0.0465, 0.1966, 0.4247], ["Pb", "4e", 0.2594, 0.0086, 0.7938], ["Pb", "4e", 0.2724, 0.5085, 0.7688], ["Pb", "4e", 0.3662, 0.7278, 0.0674], ["B", "4e", 0.0398, 0.7396, 0.3585], ["P", "4e", 0.3974, 0.2503, 0.1031], ["O", "4e", 0.0251, 0.126, 0.5983], ["O", "4e", 0.0347, 0.0973, 0.2123], ["O", "4e", 0.1851, 0.7484, 0.8859], ["O", "4e", 0.2098, 0.7202, 0.1639], ["O", "4e", 0.2941, 0.0821, 0.0917], ["O", "4e", 0.3242, 0.1093, 0.5055], ["O", "4e", 0.4323, 0.1417, 0.7141], ["O", "4e", 0.4627, 0.6767, 0.4022]], "relaxed_in": "r²SCAN", "starting_structure": "a measured one from the Crystallography Open Database"}, "ground_state": {"method": "r²SCAN", "program": "our DFT code", "energy_above_hull_meV_per_atom": 0, "magnetic_order": "none"}, "notes_on_the_results": {"notes": ["Charges from +4 to −2 were calculated, in a supercell of 112 atoms whose images lie 12.4 Å apart. There, at one mean-value k-point, away from Γ, VASP relaxed 32 defect structures with PBEsol, and then, with r²SCAN, the best at each charge that the defect held. A relaxation stops, often at its first step in the second functional, once it is predicted to gain under 4 meV more in the first or 8 meV in the second, and that gain is counted. One that runs out of steps may have up to 50 meV left. The size correction (after Kumagai and Oba) uses a static permittivity of 20 to 33 by axis. Of three sites it is on the one that is lowest at a charge of 0, by 0.64 and 0.90 eV in PBEsol. Its other charges were started only there, and on another site its levels may differ. Of the eight sites that O has, only three were calculated.", "VASP then ran HSE06 on eight of the defect's structures and on the perfect cell, with the atoms held. Those are the states that were stable in r²SCAN or might become so, and the hybrid hasn't tested any other charge. The valence-band top is the perfect cell's highest level, moved by r²SCAN's step from its k-point to the true top, and the gap of 3.9 eV is HSE06's by our DFT code. These values leave out spin–orbit coupling, which narrows the ground state's gap by 0.23 eV.", "The study in r²SCAN has these doubts. At a charge of −2, but for the move of the conduction-band bottom to HSE06's, electrons are bound hardly more deeply than in the perfect crystal, if at all, and may lie on the host. So that charge isn't counted. Whether a charge more negative than 0 is stable isn't known, since that turns on an energy that this method can't give. The hybrid ran only on its structures, so a level beside a charge of −2 isn't settled here either.", "As the Fermi level rises through the gap, the defect's charge seems to go from +4 to +2, then 0, then −2. (+4/+2) lies 0.74 eV above the valence-band top and 3.17 eV below the conduction-band bottom. It takes more than one electron at once (negative U), and there the charge +3 lies 0.22 eV higher. (+2/0) lies 0.93 eV above the valence-band top and 2.98 eV below the conduction-band bottom. It takes more than one electron at once (negative U), and there the charge +1 lies 0.39 eV higher. (0/−2) isn't settled, and came out 3.36 eV above the valence-band top and 0.55 eV below the conduction-band bottom. It takes more than one electron at once (negative U), and there the charge −1 lies 0.34 eV higher.", "Counting from the valence-band top, the study from r²SCAN's energies, in the same gap, has (+4/+2) at 0.73 eV; (+2/0) at 0.86 eV; (0/−2) at 3.32 eV. Not all of that study's levels are settled.", "At a charge of 0, it has 4 Pb at 2.57 to 2.69 Å and 2 O at 3.05 to 3.12 Å, where O had 4 Pb at 2.24 to 2.42 Å and 2 O at 2.95 to 2.99 Å. At a charge of −2, it has 4 Pb at 2.56 to 2.68 Å and 2 O at 3.08 to 3.12 Å, where O had 4 Pb at 2.24 to 2.42 Å and 2 O at 2.95 to 2.99 Å, and 2 Pb atoms have moved 0.9 Å off their sites. At a charge of +2, it has 1 O at 1.72 Å, where O had 4 Pb at 2.24 to 2.42 Å (of which 4 Pb are now 2.80 to 4.51 Å away), and lies 2.1 Å off the site, and 3 O atoms have moved 0.6 to 0.7 Å off their sites. At a charge of +4, it has 1 O at 1.67 Å, where O had 4 Pb at 2.24 to 2.42 Å (of which 4 Pb are now 3.12 to 5.10 Å away), and lies 2.6 Å off the site, and 5 O atoms have moved 0.6 to 0.7 Å off their sites.", "At a charge of +2 and +4 it has moved so far that it is really an interstitial beside a vacancy. An electron that might trap itself beside it wasn't sought. Only the nearest neighbours are listed, so longer bonds may be left out.", "The remaining notes are on the crystal's structure and ground state.", "The ground state's band edges weren't searched for again with spin–orbit coupling, so its gap with that may be too wide."], "on_the_method": {"known_error": "This sort of defect wasn't checked systematically, but donors' levels deeper than 0.1 eV were 0.3 eV from measured ones on average, and anion vacancies' 0.5 eV."}}, "run_times": {"this_property": ["Our DFT code, r²SCAN single point (56 atoms, 12 k-points): 13 s on 16 vCPUs (Intel Xeon).", "Our DFT code, HSE06 single point with band energies (56 atoms, 9 k-points, bands at 1 k-point): 5.0 min on 32 vCPUs (Intel Xeon).", "Our DFT code, r²SCAN single point with band energies (56 atoms, 24 k-points, bands at 4 k-points): 12 s on 16 vCPUs (AMD EPYC).", "Our DFT code, r²SCAN DFPT Γ-point phonons, permittivity and Born charges with their ground state (56 atoms, 12 k-points, further k-points of its own for the field's response): 3.5 min on 16 vCPUs (AMD EPYC).", "pydefect, finite-size charge corrections, 47 runs: 2 to 10 s each on 4 vCPUs, summing to 2.2 min.", "Its runs, timed or not, include those on the perfect crystal, and the semilocal search for the defect's structures."]}}